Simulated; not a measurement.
{"formula": "Sr2MgP2", "space_group": "Cmc2_1", "property": "phonon spectrum", "method": {"name": "harmonic phonons by finite displacements in r²SCAN+rVV10", "program": "The DFT code for the forces and phonopy 4.13 for the interpolation, with our own scripts for the force constants and sums", "known_error": "In our tests of r²SCAN on insulators without moments, the highest optical frequency at Γ, without any longitudinal shift, was typically 1.3% from the measured one (91 crystals) and the entropy at 298 K 1.2% (62), with nine in ten within about 6 and 4%, but one soft polar mode was 30% too low."}, "notes": ["The force constants are from frozen waves at 6 distinct wavevectors, on a superlattice that is at least 8 Å across.", "The LO–TO splitting is from Born charges and ε∞ found by perturbation theory with r²SCAN.", "The optical frequencies at Γ are without the shift of the longitudinal modes.", "On a superlattice under 10 Å across the displacements may be off by 5% or more, since it has few of the long waves on which they rest.", "The sums over the modes are given whether or not the crystal survives to each temperature, and leave out anharmonicity and thermal expansion.", "An instability between the calculated wavevectors could be missed, as could a weak one to a uniform strain.", "The Debye temperature is that of a Debye spectrum with the same mean frequency, and can lie far from the usual one, which rests on the sound waves.", "The dispersion's lines are in the reciprocal axes of the conventional cell, and run from Γ up to the wave that doubles the primitive cell. A point with * is interpolated, which is least sure for the lowest branches, and can make a real mode imaginary. At ζ = 0 the longitudinal modes have their shift for that direction. On a superlattice under 10 Å across, a low mode with * can be off by half or more, as one was in our test of HfVGe.", "Wavevectors q are in the reciprocal axes of the conventional cell. After ≡ comes the shortest equivalent one.", "The remaining notes are on the crystal's structure and ground state.", "The gap in r²SCAN+rVV10 is typically 20 to 30% too narrow, by our tests."], "structure": {"cell": {"a": 4.321, "b": 16.373, "c": 7.532}, "sites": [["Sr", "4a", 0, 0.0386, 0], ["Sr", "4a", 0, 0.2038, 0.3342], ["Mg", "4a", 0, 0.4052, 0.1474], ["P", "4a", 0, 0.1706, 0.7289], ["P", "4a", 0, 0.4415, 0.7992]], "relaxed_in": "r²SCAN+rVV10", "starting_structure": "a calculated one, made by putting other elements into a structure from the Materials Project or the Crystallography Open Database and relaxing it with the learned potential PET-OMat"}, "values": {"has_imaginary_modes": false, "highest_frequency_cm-1": 375, "optical_frequencies_at_gamma_cm-1": [87, 90, 95, 98, 98, 114, 114, 138, 147, 165, 171, 179, 180, 182, 205, 208, 211, 212, 237, 247, 247, 258, 269, 292, 314, 329, 330], "highest_longitudinal_frequency_at_gamma_cm-1": 375, "frequencies_at_zone_boundary_cm-1": {"q = (1, 0, 1/2) ≡ (0, 1, 1/2)": [49, 49, 74, 74, 89, 89, 95, 95, 118, 118, 142, 142, 175, 175, 182, 182, 184, 184, 209, 209, 220, 220, 246, 246, 286, 286, 320, 320, 329, 329], "q = (0, 0, 1/2)": [50, 50, 68, 68, 79, 79, 99, 99, 114, 114, 139, 139, 174, 174, 175, 175, 187, 187, 209, 209, 224, 224, 256, 256, 283, 283, 316, 316, 329, 329], "q = (1, 0, 0) ≡ (0, 1, 0)": [51, 57, 68, 68, 85, 89, 96, 107, 107, 114, 128, 141, 174, 175, 177, 180, 201, 204, 212, 215, 216, 235, 240, 257, 258, 268, 323, 327, 328, 330], "q = (1/2, 1/2, 1/2)": [62, 62, 98, 98, 107, 107, 112, 112, 123, 123, 128, 128, 184, 184, 198, 198, 203, 203, 230, 230, 235, 235, 256, 256, 259, 259, 313, 313, 320, 320], "q = (1/2, 1/2, 0)": [79, 84, 92, 96, 104, 107, 113, 115, 116, 124, 136, 139, 175, 179, 189, 202, 207, 217, 221, 226, 233, 238, 242, 246, 262, 264, 306, 317, 318, 327]}, "dispersion_cm-1": {"(ζ, 0, 0)": {"ζ = 0": [0, 0, 0, 87, 91, 95, 98, 98, 114, 114, 138, 147, 165, 171, 179, 182, 189, 205, 208, 211, 237, 242, 247, 247, 258, 269, 292, 314, 330, 375], "ζ = 1/2*": [79, 84, 92, 96, 104, 107, 110, 114, 118, 124, 136, 139, 175, 179, 188, 204, 205, 217, 221, 225, 234, 237, 243, 246, 262, 264, 306, 314, 324, 325], "ζ = 1": [51, 57, 68, 68, 85, 89, 96, 107, 107, 114, 128, 141, 174, 175, 177, 180, 201, 204, 212, 215, 216, 235, 240, 257, 258, 268, 323, 327, 328, 330]}, "(0, ζ, 0)": {"ζ = 0": [0, 0, 0, 87, 90, 95, 98, 98, 114, 114, 138, 147, 171, 179, 180, 182, 194, 205, 208, 212, 217, 237, 247, 251, 264, 269, 314, 329, 330, 331], "ζ = 1/2*": [30, 33, 50, 82, 83, 88, 98, 104, 114, 120, 129, 144, 173, 176, 179, 182, 196, 204, 210, 212, 219, 237, 245, 252, 262, 268, 318, 329, 330, 330], "ζ = 1": [51, 57, 68, 68, 85, 89, 96, 107, 107, 114, 128, 141, 174, 175, 177, 180, 201, 204, 212, 215, 216, 235, 240, 257, 258, 268, 323, 327, 328, 330]}, "(0, 0, ζ)": {"ζ = 0": [0, 0, 0, 87, 90, 96, 98, 99, 114, 114, 138, 147, 165, 171, 180, 180, 189, 205, 211, 212, 212, 243, 247, 258, 269, 292, 294, 328, 329, 330], "ζ = 1/4*": [31, 38, 45, 82, 83, 86, 92, 99, 109, 125, 137, 143, 169, 172, 178, 179, 187, 201, 206, 212, 214, 236, 249, 258, 275, 291, 301, 325, 329, 329], "ζ = 1/2": [50, 50, 68, 68, 79, 79, 99, 99, 114, 114, 139, 139, 174, 174, 175, 175, 187, 187, 209, 209, 224, 224, 256, 256, 283, 283, 316, 316, 329, 329]}}, "density_of_states": {"bin_width_cm-1": 20, "percent_of_modes": [0, 1, 3, 5, 10, 12, 9, 1, 7, 8, 10, 9, 8, 5, 2, 5, 5, 2, 0]}, "mean_frequency_cm-1": 185, "mean_frequency_by_element_cm-1": {"Sr": 116, "Mg": 244, "P": 225}, "debye_temperature_of_the_mean_frequency_K": 355, "widest_gap_cm-1": 18, "branch_groups": [{"branches": 12, "range_cm-1": [0, 147], "kinetic_energy_percent": {"Sr": 87}}, {"branches": 18, "range_cm-1": [165, 375], "kinetic_energy_percent": {"P": 61, "Mg": 30}}], "zero_point_energy_meV_per_atom": 34.4, "vibrational_free_energy_meV_per_atom": {"50 K": 34, "100 K": 31, "200 K": 13, "298 K": -15, "600 K": -142, "1000 K": -371}, "vibrational_entropy_J_per_K_mol_atoms": {"50 K": 3.0, "100 K": 10.1, "200 K": 22.7, "298 K": 31.6, "600 K": 48.3, "1000 K": 60.9}, "isochoric_heat_capacity_J_per_K_mol_atoms": {"50 K": 6.3, "100 K": 14.5, "200 K": 21.2, "298 K": 23.1, "600 K": 24.5, "1000 K": 24.8}, "isochoric_specific_heat_at_298_K_J_per_g_K": 0.442, "mean_on_site_force_constant_N_per_m": {"Sr": 80, "Mg": 93, "P": 99}, "rms_displacement_along_one_axis_at_298_K_Å": {"Sr": 0.1, "Mg": 0.098, "P": 0.093}, "rms_displacement_along_one_axis_at_0_K_Å": {"Sr": 0.044, "Mg": 0.058, "P": 0.053}, "rms_displacement_by_axis_at_298_K_Å": {"Sr": {"a": 0.095, "b": 0.103, "c": 0.102}, "Mg": {"a": 0.088, "b": 0.099, "c": 0.107}, "P": {"a": 0.084, "b": 0.094, "c": 0.099}}}, "ground_state": {"method": "r²SCAN+rVV10", "program": "dft", "energy_above_hull_meV_per_atom": 0, "magnetic_order": "none"}, "notes_on_the_results": {"notes": ["The zone's boundary is listed only where a wave doubles the cell. The softest mode there has 76% of its kinetic energy on Sr and 17% on P. Sr moves furthest."]}, "run_times": {"this_property": ["r²SCAN+rVV10 single point (10 atoms, 80 k-points): 30 s on 4 vCPUs (AMD EPYC).", "r²SCAN+rVV10 single point, 80 runs: from 11 s (10 atoms, 80 k-points) to 18 s (20 atoms, 40 k-points) on 16 vCPUs (AMD EPYC), summing to 18 min.", "r²SCAN DFPT permittivity and Born charges with their ground state (10 atoms, 60 k-points, 300-point k-mesh for the density and further k-points of its own for the field's response): 60 s on 16 vCPUs (AMD EPYC).", "phonopy, phonon spectrum and thermal properties from given force constants (10 atoms): 3 s on 4 vCPUs (AMD EPYC).", "phonopy, phonon density of states from given force constants (10 atoms): 3 s on 4 vCPUs (AMD EPYC).", "phonopy, phonon dispersion from given force constants (10 atoms): 2 s on 4 vCPUs (AMD EPYC).", "Together these used 5.2 vCPU-hours."]}}